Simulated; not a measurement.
{"formula": "Sr2(CN2)Cl2", "space_group": "C2/m", "property": "point defect", "of": {"defect": "interstitial Sr"}, "method": {"name": "DD-RSH-CAM supercell at one k-point, with the atoms held where r²SCAN left them after a search in PBEsol, and corrected for its size", "program": "VASP 6.6.1, with our DFT code for the band gap and the permittivities, and pydefect 0.10.1 for the correction"}, "notes": ["Charges from +2 to −4 were calculated, in a supercell of 56 atoms whose images lie 11.2 Å apart. There, at one mean-value k-point, away from Γ, VASP relaxed 17 defect structures with PBEsol, and then, with r²SCAN, the best at each charge that the defect held. A relaxation stops, often at its first step in the second functional, once it is predicted to gain under 4 meV more in the first or 8 meV in the second, and that gain is counted. One that runs out of steps may have up to 50 meV left. The size correction (after Kumagai and Oba) uses a static permittivity of 6.3 to 7.9 by axis.", "Only its likeliest places were calculated, so a lower one may have been missed. Only the nearest neighbours are listed, so longer bonds may be left out.", "The remaining notes are on the crystal's structure and ground state.", "The gap in r²SCAN is typically 20 to 30% too narrow, by our tests."], "caution": "Some of these results are doubtful; see the notes after them.", "structure": {"cell": {"a": 9.655, "b": 4.267, "c": 7.275, "beta": 97.98}, "sites": [["Sr", "4i", 0.3179, 0, 0.2284], ["C", "2a", 0, 0, 0], ["N", "4i", 0.1151, 0, 0.946], ["Cl", "4i", 0.37, 0, 0.6488]], "relaxed_in": "r²SCAN", "starting_structure": "a measured one from the Crystallography Open Database"}, "values": {"host_band_gap_eV": 7.12, "stable_charges": [2, 0], "further_charges_may_be_stable": true, "transition_levels": [{"charges": "+2/0", "above_valence_band_eV": 5.16, "below_conduction_band_eV": 1.96}]}, "ground_state": {"method": "r²SCAN", "program": "our DFT code", "energy_above_hull_meV_per_atom": 0, "magnetic_order": "none"}, "notes_on_the_results": {"notes": ["VASP then ran DD-RSH-CAM on seven of the defect's structures and on the perfect cell, with the atoms held. Those are the states that were stable in r²SCAN or might become so, and the hybrid hasn't tested any other charge. The valence-band top is the perfect cell's highest level, moved by r²SCAN's step from its k-point to the true top, and the gap of 7.1 eV is DD-RSH-CAM's by our DFT code. DD-RSH-CAM's share of exact exchange falls from 100% at short range to 34% at long range, which is the inverse of the crystal's electronic permittivity, and is half way between at 0.4 Å.", "The study in r²SCAN has these doubts. A charge more negative than 0 would be unusual for this defect, and isn't counted. Whether a charge more negative than 0 is stable isn't known, since that turns on an energy that this method can't give. The hybrid ran only on its structures, so a level beside a charge of −2 isn't settled here either.", "As the Fermi level rises through the gap, the defect's charge seems to go from +2 to 0, then −2, then −3. (+2/0) lies 5.16 eV above the valence-band top and 1.96 eV below the conduction-band bottom. It takes more than one electron at once (negative U), and there the charge +1 lies 0.18 eV higher. (0/−2) isn't settled, and came out 6.57 eV above the valence-band top and 0.55 eV below the conduction-band bottom. It takes more than one electron at once (negative U), and there the charge −1 lies 0.23 eV higher. (−2/−3) isn't settled, and came out 6.81 eV above the valence-band top and 0.31 eV below the conduction-band bottom.", "Counting from the valence-band top, the study from r²SCAN's energies, in HSE06's gap of 5.5 eV, has (+2/0) at 3.93 eV; (0/−2) at 5.27 eV. That puts (+2/0) 1.54 eV and (0/−2) 0.19 eV below HSE06's conduction-band bottom. Not all of that study's levels are settled.", "At a charge of +2, it has 2 N at 2.79 Å, 6 Cl at 2.82 to 3.54 Å and 2 C at 3.36 Å. At a charge of 0, it has 1 N at 2.50 Å, 1 C at 2.59 Å and 5 Cl at 2.86 to 3.02 Å, and one C atom has moved 0.8 Å towards it. At a charge of −2, it has 4 N at 2.34 to 2.72 Å, 2 C at 2.66 to 2.76 Å and 2 Cl at 2.89 to 3.01 Å, and one Sr atom has moved 1.8 Å away from it. At a charge of −3, with one unpaired electron and 49% of the atoms' spin on three Sr, it has 4 N at 2.35 to 2.69 Å, 2 C at 2.64 to 2.75 Å and 2 Cl at 2.92 to 2.99 Å, and one Sr atom has moved 1.8 Å away from it.", "At a charge of −4, DD-RSH-CAM leaves a force of 0.9 eV/Å, net of any in the perfect cell, on an atom of a localised state that misses being stable by 0.48 eV, so that state might gain up to some tenths of an eV by relaxing.", "At a charge of −2 or −3 the defect has more electrons than its kind usually holds. The extra electrons may be trapped on the host's atoms beside it, and no run shows whether they would be lower if trapped far away."], "on_the_method": {"known_error": "This sort of defect wasn't checked systematically, but donors' levels deeper than 0.1 eV were 0.4 eV from measured ones on average, and anion vacancies' 0.2 eV."}}, "run_times": {"this_property": ["Our DFT code, r²SCAN DFPT permittivity and Born charges with their ground state (7 atoms, 72 k-points, further k-points of its own for the field's response): 8 s on 16 vCPUs (AMD EPYC).", "Our DFT code, RPA@r²SCAN dielectric matrix at one q-point with its ground state (7 atoms, 4 k-points, 1,332 empty bands, 150 eV screening cutoff): 9 s on 16 vCPUs (AMD EPYC).", "Our DFT code, DD-RSH-CAM single point (7 atoms, 36 k-points): 11 s on 16 vCPUs (AMD EPYC).", "Our DFT code, DD-RSH-CAM's screened stand-in single point with band energies (7 atoms, 36 k-points, bands at 3 k-points): 27 s on 16 vCPUs (Intel Xeon).", "Our DFT code, r²SCAN single point (7 atoms, 72 k-points): 5 s on 4 vCPUs (AMD EPYC).", "Our DFT code, HSE06 single point with band energies (7 atoms, 36 k-points, bands at 3 k-points): 30 s on 16 vCPUs (Intel Xeon).", "Our DFT code, r²SCAN single point with band energies (7 atoms, 162 k-points, bands at 4 k-points): 5 s on 4 vCPUs (AMD EPYC).", "Our DFT code, r²SCAN DFPT Γ-point phonons, permittivity and Born charges with their ground state (7 atoms, 72 k-points, further k-points of its own for the field's response): 8 s on 16 vCPUs (AMD EPYC).", "pydefect, finite-size charge corrections, 28 runs: 1 to 3 s each on 4 vCPUs, summing to 61 s.", "Its runs, timed or not, include those on the perfect crystal, and the semilocal search for the defect's structures."]}}